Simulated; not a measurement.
{"formula": "La4IrSe2S", "space_group": "P2/m", "property": "plasma frequency and Fermi velocity", "method": {"name": "r²SCAN+rVV10", "program": "The DFT code and BoltzTraP2 26.3.1", "known_error": "In our tests on 28 metals, its plasma frequencies missed the measured ones by 13% in the median and were mostly too high, most of all in the magnets Fe and FeSn, at 1.7 and 2.6 times the measured."}, "notes": ["BoltzTraP2 interpolated the bands from 5244 irreducible k-points. The sums over the Fermi surface are at 300 K, without spin–orbit coupling. The plasma frequency is Drude's, unscreened. All electrons are taken to have one mean free path λ, which isn't calculated. Correlations that make electrons heavier are left out."], "structure": {"cell": {"a": 7.447, "b": 4.172, "c": 7.538, "beta": 110.12}, "sites": [["La", "2m", 0.2558, 0, 0.7592], ["La", "2n", 0.2266, 0.5, 0.2216], ["Ir", "1a", 0, 0, 0], ["Se", "1f", 0, 0.5, 0.5], ["Se", "1g", 0.5, 0, 0.5], ["S", "1e", 0.5, 0.5, 0]], "relaxed_in": "r²SCAN+rVV10", "starting_structure": "a calculated one from the Alexandria database"}, "values": {"plasma_frequency_eV": 2.54, "rms_fermi_velocity_1e5_m_per_s": 3.36, "resistivity_times_mean_free_path_1e-16_ohm_m2": 27.2, "lowest_plasma_frequency_eV": 2.03, "highest_plasma_frequency_eV": 3.14, "resistivity_times_mean_free_path_along_best_axis_1e-16_ohm_m2": 18.4, "resistivity_times_mean_free_path_along_worst_axis_1e-16_ohm_m2": 37.3}, "ground_state": {"method": "r²SCAN+rVV10", "program": "dft", "energy_above_hull_meV_per_atom": 16, "magnetic_order": "none"}, "notes_on_the_results": {"notes": ["The plasma frequency is 3.14 eV along b, 2.32 at 11° from [101] and 2.03 at 12° from [10−1], with a root mean square of 2.54. On their own k-mesh, these sums have 0.60 states per eV and atom at the Fermi level.", "The resistivity times λ is 18.4 × 10⁻¹⁶ Ω m² along b, 34.2 at 2° from the normal to the ab plane and 37.3 at 2° from a, with a harmonic mean of 27.2."]}, "run_times": {"this_property": ["r²SCAN+rVV10 single point with band energies, 11 runs (8 atoms, 224 k-points): from 14 s (bands at 100 k-points) to 52 s (bands at 1,887 k-points) on 16 vCPUs (AMD EPYC), summing to 5.5 min.", "BoltzTraP2, band interpolation and Boltzmann transport, 4 runs (8 atoms): from 3 s (3 bands, 100 irreducible k-points) to 26 s (4 bands, 1,887 irreducible k-points) on 4 vCPUs (AMD EPYC), summing to 36 s.", "BoltzTraP2, band interpolation and Boltzmann transport (8 atoms, 4 bands, 5,244 irreducible k-points): 65 s on 32 vCPUs (AMD EPYC).", "Together these used 2.1 vCPU-hours."]}}